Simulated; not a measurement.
{"formula": "Ti3AuC2", "space_group": "P6_3/mmc", "property": "Bader charges", "method": {"name": "r²SCAN, with Bader's analysis of the density", "program": "our DFT code", "known_error": "In our tests on over 100 crystals, our DFT code's and VASP's mean charges of an element differed by 0.01 e in the median, and by about 0.3 e at most, in perchlorates, where our DFT code's match a calculation with all the electrons."}, "notes": ["Sites are numbered by element in the order of the structure's list, and are given only where an element's atoms differ by 0.05 e or more.", "A Bader charge is not an oxidation state: in a salt it's usually smaller, and in an alloy it also counts how the atoms share the space.", "Our own script averages the atoms' charges, and gives any maximum of the density on a bond between two like atoms of a non-metal or metalloid to those atoms.", "Electrons between the atoms, as in an electride, count as an atom's unless the density has a maximum there.", "The values leave out spin–orbit coupling."], "structure": {"cell": {"a": 3.075, "c": 18.541}, "sites": [["Ti", "2a", 0, 0, 0], ["Ti", "4f", "1/3", "2/3", 0.1284], ["Au", "2b", 0, 0, 0.25], ["C", "4f", "1/3", "2/3", 0.5699]], "relaxed_in": "r²SCAN", "starting_structure": "a calculated one from the Open Quantum Materials Database"}, "values": {"mean_charges_e": {"Ti": 1.66, "Au": -1.1, "C": -1.94}, "charges_of_unlike_sites_e": {"Ti1": 1.74, "Ti2": 1.62}, "mean_basin_volumes_Å3": {"Ti": 8.8, "Au": 23.8, "C": 12.9}}, "ground_state": {"method": "r²SCAN", "program": "our DFT code", "energy_above_hull_meV_per_atom": 2, "magnetic_order": "none"}, "run_times": {"this_property": ["Our DFT code, r²SCAN single point with Bader charges (12 atoms, 768 k-points): 19 s on 4 vCPUs (AMD EPYC)."]}}